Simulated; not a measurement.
{"material": "amorphous SiO₂/largely crystalline HfO₂ with an oxide layer of 75% Nb and 25% Mo", "family": "dipole layers between amorphous silica and largely crystalline hafnia", "design": {"dopant": "Mo", "codopant": "Nb", "share": 75}, "added_cations_1e14_per_cm2": {"Mo": 1.81, "Nb": 5.44}, "method": "Learned potentials made this structure. NEP89 quenched the two films, and PET-MAD relaxed them, and then, with every mass set to 25 u, melted the middle of the stack at 5000 K, held it at 3200 K for 4.5 ps, cooled it to 1400 K in 9 ps and then to 100 K, and relaxed it. r²SCAN at 500 eV (PAW, Γ point, dipole correction) then relaxed it for up to 12 steps, towards 0.12 eV/Å. Atoms tagged 0 stayed where the potentials put them, and those tagged 2 moved as one body. The undoped stacks' and crystalline oxides' values were calculated beforehand in the DFT code, with the same PAW files. A threshold shift is the vacuum step of a blank, which is the same stack with a layer of HfO₂, less this stack's.", "check_against_measurements": "This method missed its check: for six elements, differences between mean shifts were 0.32 V off, where 0.25 was allowed and predicting no change gives 0.44. That supports a large change's direction, and not its size. The other quantities are unchecked. No measured shift was compared for Mo. No measured shift was compared for Nb.", "limits": "There is no silicon channel, gate metal or fixed charge, and the layer was put at the interface by hand. The potentials have no explicit long-range electrostatics. PET-MAD's energies favour large dipoles more than r²SCAN's do, so it probably exaggerates differences between layers. The slab's free faces can set its gap. The melt's height is fixed by an assumed volume for each oxide, which the added thickness mostly repeats.", "note": "This is one small glass. Its step scatters from glass to glass by 0.6 to 1.2 V, depending on the layer, so only the mean of many is a prediction. A state's shares are as the DFT code divides it among the atoms, and another division would give other shares.", "zero_of_the_shifts": "The blank only adds HfO₂ to HfO₂, which should shift nothing, yet its vacuum step lies 0.26 ± 0.05 V from that of the stack with no layer, for an unknown cause. So the zero of these shifts is unsure by about that much, and those from the blank were mostly more negative than the measured ones. This layer's mean shift is negative from the blank and positive from the stack with no layer, so the calculation doesn't show which way it moves a threshold.", "threshold_shift_of_all_cells_V": {"mean": -0.178, "standard_error": 0.065, "cells": 124, "mean_from_the_stack_with_no_layer": 0.084}, "r2SCAN": {"vacuum_step_hafnia_less_silica_eV": -1.273, "slab_gap_eV": 2.85, "highest_filled_state_shares": {"O": 0.95, "Si": 0.0, "Hf": 0.05, "Nb": 0.0, "Mo": 0.0}, "lowest_empty_state_shares": {"O": 0.37, "Si": 0.01, "Hf": 0.01, "Nb": 0.09, "Mo": 0.52}, "threshold_shift_V": -0.404, "largest_force_left_eV_per_angstrom": 0.176, "dopants": {"Mo": {"effective_coordination_number": 4.02, "oxygen_bond_angstrom": 1.788, "share_of_its_oxygens_on_Si": 0.22, "share_of_its_oxygens_on_Hf": 0.33}, "Nb": {"effective_coordination_number": 4.53, "oxygen_bond_angstrom": 1.907, "share_of_its_oxygens_on_Si": 0.27, "share_of_its_oxygens_on_Hf": 0.54}}, "Si_O_Si_bridges": 43, "oxygens_on_one_Si": 10, "O_O_bonds": 0}, "structure_from_the_learned_potentials": {"cell_angstrom": [10.5, 10.5, 30.0], "elements": "O O O O Si O O Si Si Si O O Si O O O O Si Si O O O O O Si Si O Si O O O O O Si Si Si O Si Si Si Si O O O O O O Si O O O O O O O O O O Si Si Si O O Si O O Si O O O Si O O O Hf O O Hf O O O Hf O O Hf O Hf Hf O O O O Hf Hf Hf O O O Hf Hf O O O O O O O Hf Hf Hf Hf O O Hf Hf O O O O Hf O O Hf Hf O Hf O Hf O O O Hf O O O O O O Hf O O O O O O O Nb O Nb O O O O Nb Mo O O O O Nb O Nb O O Nb O O O Mo O O O O", "tags": "01001011111001110110111010011010100000000111001001101010000100000110111021211212122221222112111221122222221111111222111112112112121212122222121111111111111111111111111111111", "positions_angstrom": [[6.782, 2.084, 7.451], [7.897, 8.912, 10.64], [2.41, 1.189, 8.248], [6.141, 0.869, 5.211], [1.484, 1.311, 12.08], [6.708, 7.78, 6.48], [5.595, 8.057, 11.683], [9.16, 1.395, 11.735], [10.279, 5.445, 9.763], [6.818, 9.098, 11.886], [2.434, 2.591, 12.18], [4.824, 8.987, 5.332], [7.979, 6.825, 6.898], [4.923, 2.416, 11.889], [1.983, 7.24, 12.437], [1.146, 5.262, 10.668], [10.348, 5.186, 8.133], [2.581, 0.318, 9.599], [8.339, 7.541, 9.845], [9.706, 1.882, 7.854], [1.413, 0.87, 10.544], [7.486, 8.65, 13.321], [9.808, 6.95, 10.246], [5.014, 4.557, 7.648], [5.279, 1.069, 11.061], [10.426, 5.354, 6.518], [1.465, 5.712, 6.066], [8.172, 4.137, 11.518], [2.243, 9.289, 9.214], [2.702, 5.34, 8.344], [9.113, 4.388, 10.218], [10.083, 3.88, 5.961], [8.085, 2.559, 11.797], [9.359, 0.531, 8.688], [7.016, 2.098, 5.838], [4.957, 0.007, 5.939], [5.346, 5.989, 5.39], [6.513, 0.741, 8.308], [1.21, 9.049, 7.972], [5.143, 7.518, 5.999], [9.977, 2.309, 6.307], [7.227, 6.525, 10.406], [8.61, 0.19, 12.606], [6.59, 4.501, 11.523], [9.336, 6.486, 6.022], [7.905, 10.429, 8.327], [3.93, 0.398, 10.459], [2.366, 6.455, 7.216], [0.948, 1.643, 5.972], [6.071, 0.029, 11.99], [6.18, 1.318, 9.759], [7.331, 5.355, 7.087], [0.024, 1.839, 12.478], [8.602, 1.874, 5.498], [3.817, 3.587, 9.906], [1.222, 7.476, 7.762], [6.362, 3.542, 5.438], [3.753, 7.246, 6.862], [2.174, 0.802, 6.652], [1.816, 5.61, 12.132], [5.979, 4.816, 6.368], [10.334, 9.829, 8.247], [5.356, 10.391, 7.537], [4.13, 4.898, 8.964], [1.809, 9.721, 6.624], [3.393, 4.934, 12.105], [3.666, 3.39, 11.522], [3.577, 0.885, 5.832], [9.366, 0.913, 10.231], [0.908, 5.051, 13.32], [8.643, 9.684, 13.842], [8.545, 7.534, 8.217], [7.666, 5.558, 22.962], [5.802, 5.517, 16.902], [2.414, 6.677, 23.259], [5.862, 4.204, 20.777], [0.559, 9.773, 19.158], [9.416, 1.426, 23.26], [9.386, 4.172, 20.976], [7.664, 8.084, 22.77], [2.334, 6.93, 21.048], [4.164, 4.093, 24.359], [4.156, 2.837, 22.776], [5.915, 8.05, 24.722], [2.414, 1.428, 23.26], [2.381, 1.686, 21.04], [5.916, 6.676, 23.254], [4.164, 9.343, 24.357], [2.417, 5.243, 24.789], [0.549, 4.514, 19.158], [9.42, 9.436, 21.063], [0.661, 8.084, 22.773], [7.682, 8.197, 20.654], [0.74, 8.401, 20.675], [4.238, 2.852, 20.619], [5.918, 5.242, 24.782], [0.663, 2.834, 22.778], [5.913, 9.453, 20.607], [2.215, 0.516, 19.132], [5.916, 1.426, 23.259], [9.415, 2.798, 24.73], [2.412, 8.05, 24.728], [5.915, 10.49, 24.785], [2.416, 10.492, 24.786], [4.164, 0.311, 22.967], [7.664, 2.834, 22.775], [8.309, 10.404, 15.22], [9.444, 0.397, 19.69], [7.645, 3.077, 20.678], [0.698, 3.114, 20.639], [4.213, 7.998, 20.547], [2.781, 10.145, 17.342], [7.676, 1.542, 19.254], [0.664, 9.339, 24.357], [7.665, 9.338, 24.356], [9.416, 10.489, 24.787], [2.178, 7.32, 17.481], [0.475, 7.058, 19.166], [5.683, 6.092, 13.563], [7.77, 9.512, 16.893], [0.474, 1.725, 19.196], [7.666, 0.309, 22.968], [2.182, 5.739, 19.228], [6.034, 5.453, 19.101], [9.414, 8.047, 24.725], [9.312, 5.59, 19.465], [2.625, 4.138, 20.464], [7.666, 4.092, 24.355], [5.988, 1.677, 21.114], [9.414, 5.241, 24.784], [7.576, 6.844, 19.152], [0.666, 4.091, 24.362], [4.723, 7.814, 15.652], [5.914, 2.802, 24.727], [5.961, 6.959, 21.115], [0.666, 0.308, 22.967], [0.667, 5.556, 22.968], [2.414, 2.801, 24.732], [9.417, 6.675, 23.255], [4.156, 8.086, 22.773], [4.296, 1.064, 19.396], [4.164, 5.56, 22.968], [6.137, 0.102, 17.477], [9.397, 1.7, 21.195], [7.753, 4.298, 19.027], [4.208, 3.144, 15.626], [0.18, 7.298, 16.971], [9.748, 8.861, 16.996], [3.555, 8.524, 17.0], [7.936, 9.574, 18.996], [4.638, 6.044, 9.973], [8.901, 4.912, 12.724], [9.923, 3.844, 15.28], [6.174, 6.514, 15.393], [9.72, 5.231, 14.378], [2.585, 2.146, 17.759], [9.348, 6.904, 21.107], [1.9, 10.452, 12.911], [7.224, 7.873, 16.167], [6.069, 0.377, 19.33], [2.238, 8.685, 15.123], [5.687, 6.173, 11.562], [2.658, 4.895, 17.346], [10.111, 8.968, 13.798], [1.453, 8.715, 13.558], [4.868, 3.57, 18.601], [4.161, 6.255, 19.375], [2.633, 9.382, 20.443], [3.645, 3.422, 17.199], [8.097, 5.819, 14.952], [4.578, 8.567, 18.54], [0.235, 6.73, 15.15], [9.537, 5.988, 17.399]]}, "structure_after_r2SCAN": {"cell_angstrom": [10.5, 10.5, 30.0], "elements": "O O O O Si O O Si Si Si O O Si O O O O Si Si O O O O O Si Si O Si O O O O O Si Si Si O Si Si Si Si O O O O O O Si O O O O O O O O O O Si Si Si O O Si O O Si O O O Si O O O Hf O O Hf O O O Hf O O Hf O Hf Hf O O O O Hf Hf Hf O O O Hf Hf O O O O O O O Hf Hf Hf Hf O O Hf Hf O O O O Hf O O Hf Hf O Hf O Hf O O O Hf O O O O O O Hf O O O O O O O Nb O Nb O O O O Nb Mo O O O O Nb O Nb O O Nb O O O Mo O O O O", "tags": "01001011111001110110111010011010100000000111001001101010000100000110111021211212122221222112111221122222221111111222111112112112121212122222121111111111111111111111111111111", "positions_angstrom": [[6.782, 2.084, 7.451], [7.951, 8.863, 10.618], [2.41, 1.189, 8.248], [6.141, 0.869, 5.211], [1.614, 1.052, 12.12], [6.708, 7.78, 6.48], [5.707, 7.937, 11.66], [9.268, 1.337, 11.771], [10.359, 5.421, 9.753], [6.878, 9.036, 11.869], [2.492, 2.403, 12.116], [4.824, 8.987, 5.332], [7.979, 6.825, 6.898], [4.98, 2.346, 11.869], [2.166, 7.1, 12.437], [1.258, 5.248, 10.603], [10.348, 5.186, 8.133], [2.615, 0.266, 9.567], [8.408, 7.503, 9.837], [9.706, 1.882, 7.854], [1.437, 0.656, 10.576], [7.574, 8.569, 13.297], [9.883, 6.925, 10.225], [5.014, 4.557, 7.648], [5.316, 0.993, 11.054], [10.426, 5.354, 6.518], [1.465, 5.712, 6.066], [8.32, 4.148, 11.544], [2.318, 9.243, 9.148], [2.702, 5.34, 8.344], [9.26, 4.319, 10.237], [10.083, 3.88, 5.961], [8.398, 2.633, 12.05], [9.359, 0.531, 8.688], [7.016, 2.098, 5.838], [4.957, 0.007, 5.939], [5.346, 5.989, 5.39], [6.513, 0.741, 8.308], [1.21, 9.049, 7.972], [5.143, 7.518, 5.999], [9.977, 2.309, 6.307], [7.331, 6.434, 10.358], [8.508, 0.132, 12.478], [6.718, 4.376, 11.43], [9.336, 6.486, 6.022], [7.905, 10.429, 8.327], [3.973, 0.376, 10.396], [2.366, 6.455, 7.216], [0.948, 1.643, 5.972], [6.025, -0.094, 11.983], [6.246, 1.284, 9.784], [7.331, 5.355, 7.087], [0.146, 1.471, 12.6], [8.602, 1.874, 5.498], [3.83, 3.545, 9.872], [1.222, 7.476, 7.762], [6.362, 3.542, 5.438], [3.753, 7.246, 6.862], [2.174, 0.802, 6.652], [1.931, 5.504, 12.072], [5.979, 4.816, 6.368], [10.334, 9.829, 8.247], [5.356, 10.391, 7.537], [4.13, 4.898, 8.964], [1.809, 9.721, 6.624], [3.449, 4.782, 12.103], [3.698, 3.266, 11.479], [3.577, 0.885, 5.832], [9.391, 0.989, 10.219], [0.993, 4.881, 13.204], [8.79, 9.602, 13.668], [8.545, 7.534, 8.217], [8.285, 5.589, 22.732], [6.07, 5.537, 16.75], [3.033, 6.708, 23.029], [6.484, 4.257, 20.631], [1.189, 9.832, 18.927], [10.035, 1.457, 23.03], [9.999, 4.218, 20.72], [8.283, 8.116, 22.54], [2.921, 6.985, 20.827], [4.783, 4.125, 24.129], [4.775, 2.868, 22.546], [6.533, 8.081, 24.492], [3.033, 1.46, 23.03], [2.985, 1.734, 20.818], [6.535, 6.707, 23.024], [4.782, 9.374, 24.127], [3.036, 5.274, 24.559], [1.17, 4.561, 18.95], [10.043, 9.479, 20.831], [1.28, 8.115, 22.543], [8.306, 8.223, 20.431], [1.355, 8.455, 20.442], [4.835, 2.9, 20.401], [6.536, 5.273, 24.553], [1.281, 2.866, 22.548], [6.495, 9.472, 20.396], [2.834, 0.598, 18.898], [6.534, 1.458, 23.029], [10.034, 2.83, 24.501], [3.031, 8.082, 24.498], [6.533, 10.522, 24.556], [3.034, 10.524, 24.557], [4.783, 0.343, 22.737], [8.283, 2.865, 22.545], [8.716, 10.313, 15.081], [10.067, 0.444, 19.462], [8.264, 3.135, 20.452], [1.32, 3.158, 20.416], [4.806, 8.056, 20.33], [3.348, 10.266, 17.087], [8.304, 1.606, 19.038], [1.283, 9.37, 24.128], [8.284, 9.37, 24.126], [10.034, 10.52, 24.557], [2.773, 7.369, 17.389], [1.033, 7.123, 18.947], [5.904, 5.967, 13.487], [8.227, 9.467, 16.777], [1.093, 1.787, 18.958], [8.284, 0.34, 22.739], [2.765, 5.798, 19.007], [6.619, 5.526, 18.999], [10.033, 8.079, 24.495], [9.924, 5.63, 19.193], [3.239, 4.188, 20.258], [8.285, 4.124, 24.125], [6.617, 1.722, 20.888], [10.032, 5.273, 24.555], [8.2, 6.913, 18.886], [1.284, 4.122, 24.132], [5.001, 7.901, 15.327], [6.532, 2.833, 24.497], [6.591, 6.97, 20.855], [1.284, 0.339, 22.738], [1.286, 5.588, 22.739], [3.032, 2.832, 24.502], [10.035, 6.706, 23.026], [4.775, 8.118, 22.543], [4.901, 1.083, 19.235], [4.782, 5.591, 22.738], [6.69, 0.182, 17.319], [10.034, 1.737, 20.966], [8.33, 4.373, 18.812], [4.834, 3.206, 15.424], [0.832, 7.403, 16.694], [10.215, 8.811, 16.874], [4.074, 8.613, 16.816], [8.5, 9.642, 18.843], [4.676, 6.006, 9.981], [8.952, 5.153, 12.649], [9.974, 3.84, 15.117], [6.447, 6.54, 15.253], [9.888, 5.273, 14.278], [3.323, 2.29, 17.635], [9.939, 6.922, 20.874], [2.125, 10.215, 12.931], [7.406, 7.911, 16.17], [6.692, 0.442, 19.169], [2.226, 8.593, 15.254], [5.828, 6.061, 11.51], [3.253, 4.964, 17.117], [10.227, 8.9, 13.394], [1.543, 8.494, 13.59], [5.542, 3.614, 18.461], [4.744, 6.304, 19.205], [3.247, 9.431, 20.213], [4.35, 3.569, 17.005], [8.332, 5.954, 14.934], [5.157, 8.59, 18.295], [0.525, 6.835, 14.786], [10.318, 5.963, 17.087]]}, "run_times": ["melt and quench of 2 cells with the learned potential PET-MAD, 64 runs (173 atoms): 2,499 to 8,274 s each on 4 vCPUs (AMD EPYC, Intel Xeon).", "r²SCAN relaxation, 127 runs (173 atoms): 129 to 1,338 s each on 16 vCPUs (AMD EPYC, Intel Xeon).", "HSE06 single point, 4 runs (173 atoms): 445 to 1,099 s each on 16 vCPUs (AMD EPYC, Intel Xeon)."]}